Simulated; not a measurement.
{"material": "amorphous Hf₆₄Sr₂₂Sc₁₄ oxynitride with 18% N", "nominal_atomic_percent": {"Hf": 24.91, "N": 10.99, "O": 50.08, "Sc": 5.45, "Sr": 8.56}, "how_its_cells_were_made": "The learned potential PET-MAD-S 1.6 cooled 6 melts of about 98 atoms (starting temperature 4300 to 4500 K) at 96 to 99 K/ps, with its pressure corrected to DFT's, to 45% of their starting temperature, and then to 300 K in a few ps. VASP, in r²SCAN+rVV10 without spin, then relaxed each glass's atoms and volume at 0 K. Springs kept the hot anions from pairing. So fast a quench leaves more disorder than a real glass has, and the composition may really crystallise or unmix.", "cell": "Number 1 of 6. One cell's values scatter about the glass's.", "atoms_in_the_cell": {"Hf": 25, "N": 11, "O": 50, "Sc": 5, "Sr": 9}, "structure": {"method": "A learned potential's quench, last relaxed in r²SCAN+rVV10 by our DFT code.", "cubic_cell_side_angstrom": 11.216, "positions_angstrom": {"Hf": [[4.45, 5.64, 10.06], [8.43, 2.75, 1.3], [4.72, 7.44, 1.5], [9.01, 8.15, 6.64], [8.12, 5.23, 6.75], [3.65, 1.69, 7.51], [2.27, 4.84, 1.33], [1.32, 6.23, 7.31], [7.79, 6.67, 1.39], [6.17, 10.42, 7.21], [2.53, 4.07, 4.89], [2.19, 3.9, 9.03], [2.8, 7.21, 4.55], [0.26, 7.54, 1.96], [4.03, 0.61, 4.5], [8.77, 9.8, 1.82], [1.9, 7.68, 10.05], [6.18, 0.6, 1.23], [4.32, 7.77, 7.51], [10.04, 8.24, 9.64], [3.24, 10.41, 1.69], [7.01, 7.25, 9.3], [7.02, 2.28, 6.1], [9.46, 11.04, 6.57], [0.49, 10.21, 0.34]], "N": [[8.7, 6.71, 8.19], [4.09, 3.73, 10.1], [3.25, 6.45, 0.41], [1.69, 0.46, 0.81], [2.81, 6.09, 8.78], [8.22, 0.55, 1.66], [6.0, 8.87, 8.66], [10.58, 9.24, 6.05], [2.9, 3.69, 6.93], [5.67, 6.06, 8.31], [0.34, 7.39, 8.54]], "O": [[6.5, 4.32, 5.65], [7.73, 9.62, 6.15], [5.38, 2.7, 7.41], [7.94, 3.46, 7.71], [5.62, 0.64, 5.76], [6.11, 6.38, 2.56], [2.44, 7.95, 6.48], [2.84, 3.0, 1.7], [4.23, 0.51, 0.31], [3.96, 8.26, 3.16], [2.82, 0.52, 6.16], [3.2, 5.39, 3.33], [8.91, 10.15, 3.78], [1.9, 8.9, 0.95], [5.01, 11.12, 2.8], [0.72, 9.52, 9.74], [10.66, 0.59, 7.85], [9.78, 4.74, 5.97], [0.12, 7.3, 11.17], [4.71, 0.2, 8.44], [3.87, 2.55, 4.32], [8.6, 7.14, 10.78], [4.61, 9.2, 0.59], [1.28, 4.08, 10.88], [2.47, 10.94, 3.48], [1.44, 5.8, 5.29], [9.66, 9.81, 11.1], [3.31, 8.81, 9.08], [10.86, 9.64, 2.12], [6.59, 0.03, 10.58], [6.37, 2.56, 1.06], [7.58, 0.62, 7.65], [9.87, 2.53, 2.68], [8.95, 2.8, 10.67], [2.34, 1.85, 9.06], [7.16, 2.2, 3.99], [7.14, 8.66, 1.78], [6.07, 6.58, 11.12], [1.14, 8.07, 3.71], [4.93, 9.11, 6.14], [0.86, 3.29, 4.51], [9.51, 7.32, 2.32], [8.29, 4.74, 1.73], [8.9, 1.63, 5.74], [0.47, 4.53, 8.18], [4.25, 6.29, 5.85], [8.04, 6.89, 5.42], [10.81, 0.47, 4.74], [0.63, 5.59, 2.13], [9.15, 9.49, 8.36]], "Sc": [[4.91, 4.67, 6.92], [2.89, 1.95, 11.2], [11.07, 9.81, 4.22], [8.89, 1.08, 3.77], [4.92, 10.14, 10.0]], "Sr": [[1.39, 10.04, 7.48], [6.48, 8.4, 4.29], [6.46, 2.53, 9.54], [5.69, 4.01, 3.19], [10.95, 2.73, 6.61], [8.94, 0.43, 9.72], [10.14, 4.84, 3.69], [10.19, 4.9, 10.05], [0.93, 1.61, 2.91]]}}, "density": {"method": "The volume that VASP's r²SCAN+rVV10 gave after the learned potential's quench.", "known_error": "It was 4% from the measured density (root mean square) in 45 oxide glasses and dense films.", "g_per_cm3": 7.57}, "thermal_conductivity": {"method": "Calculated by the harmonic theory of Allen and Feldman, in r²SCAN+rVV10 without spin, by our plane-wave PAW DFT code. That relaxed the cell's atoms again at its volume, to 0.003 eV/Å, and found its force constants by perturbation theory, at 500 eV and Γ. They were interpolated to 4×4×4 wavevectors, with the long-ranged forces of the Born charges. A mode's diffusivity sums its couplings to the others by the heat flux, and we gave that sum's delta function a Gaussian's standard deviation of 1 meV, which is four spacings of the lower half of the modes. The modes have Bose–Einstein statistics, and the structure is frozen at every temperature. Anharmonicity, the long free paths of sound waves, any electrons' heat and a film's interfaces are left out.", "known_error": "It usually reads low, and it failed its check on films. For about 55 bulk oxide glasses at room temperature, it gave a median 0.8 of the measured value, and 0.65 to 1.1 for eight in ten. About a quarter of those were measured as diffusivities, which we multiplied by our own heat capacities. For 19 oxide and nitride films the median was 0.8 too, but that range was 0.5 to 1.6, and it predicted the changes between one laboratory's films no better than assuming none. In–Zn and In–Ga–Zn oxides read 0.45 to 0.75, and no oxide of Hf or Zr could be checked. Other temperatures are nearly unchecked, and the cold values can be much lower still, as Si₃N₄'s was at 100 K.", "at_300_k_w_per_m_k": 0.697, "along_x_y_and_z_at_300_k_w_per_m_k": [0.662, 0.733, 0.697], "by_temperature_w_per_m_k": {"100 K": 0.379, "150 K": 0.499, "200 K": 0.588, "250 K": 0.652, "300 K": 0.697, "400 K": 0.754, "500 K": 0.785, "600 K": 0.803}}, "dielectric_response": {"method": "Perturbation theory in r²SCAN+rVV10 by our DFT code, on a shifted 2×2×2 mesh, with the ions' part from the harmonic modes at Γ. One soft mode can dominate that part in a cell.", "known_error": "These weren't themselves checked against measurements. In 356 oxide cells both constants were a median 2% above those of a method in VASP, whose static constant erred by about 25% against measured oxides. That one was 1.6 to 1.8 times too high for five of nine films with much La or Zr, and only 0.4 to 0.6 of the four highest measured constants, those of Nb₂O₅, SrTa₂O₆, LaLuO₃ and a bismuth borate.", "electronic_dielectric_constant": 4.32, "static_dielectric_constant": 18.6, "mean_born_charges_e": {"Hf": 4.46, "N": -2.9, "O": -2.42, "Sc": 3.59, "Sr": 2.63}}, "run_times": ["r²SCAN+rVV10 relaxation, perturbation theory with a field and Allen–Feldman sums in our DFT code (100 atoms): 864 s on 16 vCPUs (AMD EPYC)."]}